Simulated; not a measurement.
{"formula": "Ag2Sc2ZrS6", "space_group": "P-31m", "property": "Seebeck coefficient against doping and temperature", "of": {"carriers": "electrons"}, "method": {"name": "Boltzmann equation at a constant relaxation time, on HSE06's bands with spin–orbit coupling, as our own script fitted them to its levels and r²SCAN's", "program": "The DFT code and BoltzTraP2 26.3.1", "known_error": "In our only tests with gaps over 1 eV in r²SCAN, on three oxides and TiCoSb, whose gaps reach 2.2 eV, it fell short of all 14 measured coefficients, typically by a third."}, "notes": ["BoltzTraP2 interpolated the bands from 370 k-points that symmetry leaves distinct, and misses further points near the edges by about 1 meV.", "Each mass is that of one parabolic band with as many electrons and the same conductivity or Seebeck coefficient.", "The values without an axis are for grains of all orientations side by side.", "While one sign of carrier conducts, the coefficient depends on how the relaxation time changes with energy, and not on its length. The second set of values has scattering in proportion to the density of states, which in doped crystals missed measurements by more, nearly always falling short, and sometimes had the wrong sign.", "The highest power factor is sought among the dopings of 10¹⁷ to 10²¹ per cm³ that give the coefficient the carriers' own sign, and leave the Fermi level within 0.5 eV of the gap.", "Doping only moves the Fermi level in the static crystal's bands, which is crude at 10²¹ per cm³. Phonon drag and polarons are left out, and whether the crystal can be so doped or so heated isn't calculated.", "The remaining notes are on the crystal's structure and ground state.", "r²SCAN puts Cu's and Ag's filled d levels too high, so such a compound's gap is typically 0.6 to 1.1 eV too narrow, and can close."], "caution": "Some of these results are doubtful; see the notes after them.", "values": {"net_doping_per_cm3": [1e+18, 1e+19, 1e+20, 1e+21], "seebeck_coefficient_microvolt_per_K": {"300 K": [-560, -363, -179, -53], "600 K": [-655, -457, -264, -100], "900 K": [-709, -511, -315, -137]}, "seebeck_coefficient_with_scattering_by_density_of_states_microvolt_per_K": {"300 K": [-499, -303, -126, -34], "600 K": [-596, -398, -208, -64], "900 K": [-653, -455, -261, -94]}, "seebeck_coefficient_by_axis_microvolt_per_K": {"a": {"300 K": [-562, -365, -180, -55], "600 K": [-658, -460, -267, -106], "900 K": [-715, -517, -321, -144]}, "c": {"300 K": [-556, -359, -174, -45], "600 K": [-644, -446, -252, -79], "900 K": [-688, -489, -292, -105]}}, "conductivity_over_relaxation_time_1e18_per_ohm_m_s": {"300 K": [0.044, 0.43, 4.2, 34], "600 K": [0.039, 0.39, 3.8, 33], "900 K": [0.035, 0.35, 3.5, 31]}, "conductivity_over_relaxation_time_by_axis_1e18_per_ohm_m_s": {"a": {"300 K": [0.05, 0.5, 4.9, 40], "600 K": [0.046, 0.46, 4.5, 40], "900 K": [0.042, 0.42, 4.2, 39]}, "c": {"300 K": [0.03, 0.3, 2.9, 21], "600 K": [0.026, 0.26, 2.5, 19], "900 K": [0.022, 0.22, 2.1, 17]}}, "undoped_seebeck_coefficient_microvolt_per_K": {"900 K": 158}, "undoped_seebeck_coefficient_with_scattering_by_density_of_states_microvolt_per_K": {"900 K": 109}, "undoped_seebeck_coefficient_by_axis_microvolt_per_K": {"a": {"900 K": -71}, "c": {"900 K": 586}}, "undoped_conductivity_over_relaxation_time_1e18_per_ohm_m_s": {"900 K": 0.00045}, "undoped_conductivity_over_relaxation_time_by_axis_1e18_per_ohm_m_s": {"a": {"900 K": 0.00044}, "c": {"900 K": 0.00048}}, "undoped_carriers_of_each_sign_per_cm3": {"900 K": 5600000000000000.0}, "fermi_level_above_the_conduction_band_bottom_eV": {"300 K": [-0.1, -0.04, 0.03, 0.19], "600 K": [-0.26, -0.15, -0.02, 0.17], "900 K": [-0.45, -0.27, -0.09, 0.15]}, "conductivity_mass_in_electron_masses": {"300 K": [0.65, 0.65, 0.67, 0.83], "600 K": [0.72, 0.72, 0.74, 0.86], "900 K": [0.8, 0.8, 0.81, 0.9]}, "seebeck_mass_in_electron_masses": {"300 K": [1.7, 1.7, 1.7, 1.8], "600 K": [1.8, 1.8, 1.8, 1.8], "900 K": [1.8, 1.8, 1.8, 1.8]}, "highest_power_factor_over_relaxation_time_1e10_W_per_m_K2_s": {"300 K": 14, "600 K": 36, "900 K": 59}, "doping_at_that_power_factor_per_cm3": {"300 K": 2e+20, "600 K": 5e+20, "900 K": 8e+20}, "seebeck_coefficient_at_that_power_factor_microvolt_per_K": {"300 K": -135, "600 K": -148, "900 K": -153}, "gap_of_these_bands_eV": 1.69}, "structure": {"cell": {"a": 6.403, "c": 6.392}, "sites": [["Ag", "2c", "1/3", "2/3", 0], ["Sc", "2d", "1/3", "2/3", 0.5], ["Zr", "1b", 0, 0, 0.5], ["S", "6k", 0.3311, 0, 0.2726]], "relaxed_in": "r²SCAN", "starting_structure": "a calculated one from the Alexandria database"}, "ground_state": {"method": "r²SCAN", "program": "dft", "energy_above_hull_meV_per_atom": 19, "magnetic_order": "none"}, "notes_on_the_results": {"notes": ["The bands are r²SCAN's, corrected by a fit to HSE06's own levels at 37 k-points. Near the edges the fit misses a point that is left out of it by about 3 meV, on average.", "The bands have a gap of 1.69 eV, against a gap of 1.14 eV in r²SCAN with spin–orbit coupling.", "Within 0.3 eV of their bottom, the conduction bands have minima at L (3 valleys) and at a point near k = (0.67, −0.33, 0.43) (2 valleys, 0.16 eV higher). Here k is in the reciprocal axes of the conventional cell. Valleys with a barrier of under 15 meV between them count as one.", "The undoped values hang on the gap, and the coefficient above all on the assumption that electrons and holes have the same relaxation time. At 900 K they hold only for a perfect crystal, since a real one's defects can outnumber so few carriers. At 900 K the coefficient can be tens of μV/K off, since the sums count no state over 18 kT from the Fermi level. At 300 and 600 K the gap is too wide for the sums to give them."]}, "run_times": {"this_property": ["r²SCAN+SOC single point with band energies, 7 runs (11 atoms, 4×4×4 k-mesh): from 10 s (bands at 7 k-points) to 50 s (bands at 110 k-points) on 16 vCPUs, summing to 3.4 min.", "Gaussian-process model of a hybrid's correction to the bands, 3 runs: 1 s each on 4 vCPUs (AMD EPYC), summing to 3 s.", "HSE06+SOC single point with band energies, 2 runs (11 atoms, 3×3×3 k-mesh, light settings): 3.1 min (bands at 12 k-points) and 3.2 min (bands at 18 k-points) on 16 vCPUs (Intel Xeon).", "BoltzTraP2, band interpolation and Boltzmann transport (11 atoms, 7 bands, 370 irreducible k-points): 6 s on 4 vCPUs (AMD EPYC).", "BoltzTraP2, band interpolation and search for valleys (11 atoms, 7 bands, 370 irreducible k-points): 3 s on 4 vCPUs (AMD EPYC).", "Together these used 2.6 vCPU-hours."]}}